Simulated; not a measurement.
{"formula": "Y2O3", "space_group": "Ia-3", "property": "a dopant's or impurity's charge states, levels and formation energy", "of": {"defect": "Li on Y's site", "site": ["Y", "8a", 0, 0, 0]}, "series": ["Guests on Y's site in Y2O3 (Ia-3)", "Li on Y's site in different crystals"], "results": {"r²SCAN": {"method": {"name": "r²SCAN supercell at one k-point, searched from several starting structures in PBEsol, corrected for its size, and set against HSE06's band edges, with the energies of the states that are stable or nearly so from a larger supercell of 160 atoms", "program": "VASP 6.6.1 for the supercells and the alignment of the band edges, and our DFT code for the host's permittivities, gap in HSE06 and competing phases, with our own scripts for the search, the relaxations and the size correction", "known_error": "As it's run here, against 16 measured levels of s and p elements on a site (12 in Si or Ge), this method was 0.09 eV off on average, or 7% of the gap (34% at worst), where guessing mid-gap is 31% off. That passed our mark. It gave no value for 2 more. The tests of the method as it's run here weren't blind: the calculation, and our rules for which values count, were refined after results on those cases had been seen, though nothing was fitted to them. Localised holes have come out as much as 0.8 eV too deep, which for Zn in Ga₂O₃ was 108% of the measured depth. Formation energies were checked only for 8 interstitial 3d metals in Si, and were 0.43 eV (16%) from measured ones on average, and mostly too low.", "formation_energies": "They are VASP's, all lowered by 0.01 eV, which is our DFT code's difference from it on single points at a charge of −2, each with its own elements. That is because VASP's PAW files here are lighter."}, "values": {"host_band_gap_in_HSE06_eV": 5.65, "stable_charges": null, "transition_levels": [{"charges": "+2/+1", "above_valence_band_eV": 0.92, "below_conduction_band_eV": 4.73}, {"charges": "+1/0", "above_valence_band_eV": null, "below_conduction_band_eV": null}, {"charges": "0/-1", "above_valence_band_eV": null, "below_conduction_band_eV": null}, {"charges": "-1/-2", "rests_on": "the carrier's orbital in the distorted cell without it, which avoids self-interaction", "above_valence_band_eV": 1.62, "below_conduction_band_eV": 4.03, "kind": "hole localised at the defect"}], "formation_energy_with_fermi_level_at_valence_band_top_eV": {"+2": 2.08, "+1": 3.0, "0": null, "-1": 4.98, "-2": 6.6}, "formation_energy_with_fermi_level_in_mid_gap_eV": 0.95, "growth_for_these_energies": {"favours_the_defect": "most", "chemical_potentials_from_elements_at_0_K_eV": {"Li": -2.47, "Y": -8.04}, "in_equilibrium_with": ["O₂ gas at 1000 K and 1 bar", "solid LiYO₂ (structure by analogy)"]}, "unpaired_electrons": {"+2": 0, "+1": 1, "0": 0, "-1": 1, "-2": 0}, "capture_of_a_carrier": {"charge_before": -1, "captures": "electron", "zero_phonon_line_eV": 4.03, "relaxation_energy_eV": 1.19, "mean_phonon_energy_meV": 50, "huang_rhys_factor": 24.0, "classical_barrier_to_nonradiative_capture_eV": 1.7, "emission_peak_if_radiative_eV": 2.84, "emission_width_at_300_K_eV": 0.66}}, "bader_charges": {"method": "Bader's partition of r²SCAN's density in our DFT code, on VASP's structures and spins, in units of e. They are usually much smaller than formal charges.", "by_the_cell's_charge": {"+2": {"guest": 0.89, "atom_that_it_replaces": 2.22, "nearest_neighbours": [{"element": "O", "count": 4, "mean_charge": -1.16, "in_the_perfect_crystal": -1.47}]}, "+1": {"guest": 0.9, "atom_that_it_replaces": 2.22, "nearest_neighbours": [{"element": "O", "count": 4, "mean_charge": -1.22, "in_the_perfect_crystal": -1.47}]}, "−2": {"guest": 0.92, "atom_that_it_replaces": 2.22, "nearest_neighbours": [{"element": "O", "count": 3, "mean_charge": -1.48, "in_the_perfect_crystal": -1.47}]}}}, "second_code": {"method": "Our DFT code repeated the stable states in r²SCAN as single points on VASP's structures and spins, with its own PAW files and its own energies of the elements. It then searched each for a lower electronic state, with the spin free and the atoms held. The structures, the band edges, any change in a larger supercell and any hydrogen-like estimate are taken from the first calculation, so those aren't checked. For a localised carrier only the closed shell at its structure was repeated, since its energy is taken from that.", "levels_above_valence_band": {"(+2/+1)": {"VASP_eV": 0.92, "dft_eV": 0.94, "difference_as_percent_of_the_gap": 0.4}, "(−1/−2)": {"VASP_eV": 1.62, "dft_eV": 1.61, "difference_as_percent_of_the_gap": -0.2}}, "formation_energy_from_the_elements_in_mid_gap": {"VASP_eV": 6.53, "dft_eV": 6.52, "difference_as_percent": -0.1}, "search_by_charge": {"+2": "It found no state more than 0.05 eV lower.", "+1": "It found no state more than 0.05 eV lower.", "−2": "It found no state more than 0.05 eV lower."}}, "g0w0": {"method": "Our DFT code ran G₀W₀ from r²SCAN, without spin–orbit coupling, on the host's own cell, with a k-mesh of 2×2×2, and on the defect's closed shells, with the supercell's 80 sites and one k-point. A closed shell's quasiparticle gives the level with the atoms held, and our own code corrects that for the cell's size, taking its charge as a point. VASP's energy of the relaxation that follows is added where an electron leaves, and subtracted where one arrives. A level that takes several electrons at once is the mean of its steps. These levels weren't converged in the cell's size or checked against measurements, and a d or f level can depend strongly on the functional from which G₀W₀ starts.", "host's_gap_eV": 6.19, "levels": {"(+2/+1)": {"r²SCAN's_level_as_percent_of_HSE06's_gap": 16, "G₀W₀'s_level_above_its_valence_band_eV": 1.42, "as_percent_of_its_gap": 23, "steps": [{"from_charge": 2, "to_charge": 1, "G₀W₀'s_level_with_the_atoms_held_eV": 4.5, "r²SCAN's_relaxation_energy_eV": 3.08, "change_in_a_larger_supercell_eV": -0.01}]}}}}, "HSE06": {"method": {"name": "HSE06 supercell at one k-point, with the atoms relaxed from where r²SCAN left them after a search in PBEsol, and also from where the other hybrid did, and corrected for its size, with r²SCAN's changes of energy in a larger supercell of 160 atoms", "program": "Our DFT code, after the semilocal runs in VASP 6.6.1, with our own scripts for the search, the relaxations and the size correction", "known_error": "As it's run here, against 18 measured levels of s and p elements on a site (13 in Si or Ge), this method was 0.08 eV off on average, or 9% of the gap (36% at worst), and mostly too high, where guessing mid-gap is 32% off. That passed our mark. The tests of the method as it's run here weren't blind: the calculation, and our rules for which values count, were refined after results on those cases had been seen, though nothing was fitted to them. It usually binds a localised hole less deeply than the study in r²SCAN does."}, "values": {"host_band_gap_eV": 5.65, "stable_charges": null, "transition_levels": [{"charges": "+3/+2", "above_valence_band_eV": 0.18, "below_conduction_band_eV": 5.48}, {"charges": "+2/+1", "above_valence_band_eV": 1.14, "below_conduction_band_eV": 4.52}, {"charges": "+1/0", "above_valence_band_eV": null, "below_conduction_band_eV": null}, {"charges": "0/-2", "above_valence_band_eV": null, "below_conduction_band_eV": null}]}}, "DD-RSH-CAM": {"method": {"name": "DD-RSH-CAM supercell at one k-point, with the atoms relaxed from where r²SCAN left them after a search in PBEsol, and also from where the other hybrid did, and corrected for its size, with r²SCAN's changes of energy in a larger supercell of 160 atoms", "program": "Our DFT code, after the semilocal runs in VASP 6.6.1, with our own scripts for the search, the relaxations and the size correction", "known_error": "As it's run here, against 16 measured levels of s and p elements on a site (13 in Si or Ge), this method was 0.10 eV off on average, or 10% of the gap (42% at worst), and mostly too high, where guessing mid-gap is 31% off. That passed our mark. It gave no value for 2 more. The tests of the method as it's run here weren't blind: the calculation, and our rules for which values count, were refined after results on those cases had been seen, though nothing was fitted to them. Localised holes have come out over 1 eV too deep, which for Li in MgO is over 150% of the measured depth."}, "values": {"host_band_gap_eV": 7.08, "stable_charges": null, "transition_levels": [{"charges": "+3/+2", "above_valence_band_eV": 1.47, "below_conduction_band_eV": 5.61}, {"charges": "+2/+1", "above_valence_band_eV": 2.11, "below_conduction_band_eV": 4.97}, {"charges": "+1/-1", "above_valence_band_eV": null, "below_conduction_band_eV": null}, {"charges": "-1/-2", "above_valence_band_eV": 2.6, "below_conduction_band_eV": 4.48}], "capture_of_a_carrier": {"charge_before": -1, "captures": "electron", "zero_phonon_line_eV": 4.48, "relaxation_energy_eV": 1.41, "mean_phonon_energy_meV": 50, "huang_rhys_factor": 28.0, "classical_barrier_to_nonradiative_capture_eV": 1.67, "emission_peak_if_radiative_eV": 3.07, "emission_width_at_300_K_eV": 0.72}}}}, "formation_energy_from_the_elements_in_mid_gap": {"about": "The guest comes from its element at 0 K, and any atom that it replaces returns to its own, so no compound limits their chemical potentials. The Fermi level is in the middle of HSE06's gap, and each method has its own lowest charge there. The elements have r²SCAN's structures and magnetic orders in each method, but for weak moments and moves worth under 0.05 eV, and any change that r²SCAN found in a larger supercell is added in each. Unless it's noted otherwise, the r²SCAN and rev-vdW-DF2 values are VASP's, shifted by our DFT code's difference from it on single points in r²SCAN. The HSE06 value comes from the same code and supercells as its levels, with no dispersion forces. The rev-vdW-DF2 value comes from single points in VASP on r²SCAN's structures and spins, at each charge within 0.5 eV of the lowest in r²SCAN. HSE06's and rev-vdW-DF2's formation energies haven't been checked against measurements. HSE06's value rests on elemental Y, and a hybrid is poorly suited to a metal with partly filled d bands.", "r²SCAN": {"program": "VASP, shifted towards our DFT code", "charge": -2, "energy_eV": 6.52}, "HSE06": {"program": "our DFT code", "charge": -2, "energy_eV": 6.54, "by_charge_with_fermi_level_at_valence_band_top_eV": {"−2": 12.19}}, "rev-vdW-DF2": {"program": "VASP, shifted towards our DFT code", "charge": -2, "energy_eV": 5.98}, "agreement": {"on_the_sign": "they agree", "spread_eV": 0.56, "spread_as_percent_of_the_mean_size": 9}}, "explaining_quantities": {"about": "These are for the first supercell, and the charges that came out stable, except those whose energy is only an estimate. Each functional relaxes from the last one's structure, and stops once it's predicted to gain under 8 meV more (16 in r²SCAN, after its first step), so distances may be a few hundredths of an Å off its own minimum, or still the last one's. One k-point can split bonds that should be equal, by as much as 6% for a soft centre in a narrow gap, and so a splitting of that size doesn't show a real distortion. A guest's move off its site may be false too. Orbitals are Kohn–Sham ones at the supercell's one k-point, which misses the band edges, and count from that functional's own valence-band top with no correction for the cell's charge, so they aren't transition levels. The nearest atoms needn't all be bonded.", "host_band_edges_on_r²SCAN's_structure_with_the_mean_potentials_aligned": {"r²SCAN": {"valence_band_top_eV": 0.0, "conduction_band_bottom_eV": 4.67}, "HSE06": {"valence_band_top_eV": -0.74, "conduction_band_bottom_eV": 4.92}}, "host_static_permittivity_in_r²SCAN_principal_values": [12.8, 12.8, 12.8], "r²SCAN": {"moments_and_shares": "within VASP's atomic spheres", "nearest_atoms_of_the_replaced_atom_Å": {"O": [2.28, 2.28, 2.28, 2.28, 2.28, 2.28]}, "by_charge": {"+2": {"is_settled": false, "nearest_atoms_Å": {"O": [1.97, 1.97, 1.99, 1.99, 2.68, 2.77]}, "guest_off_its_site_Å": 0.8, "largest_move_of_a_host_atom_Å": 2.01, "the_cell's_moment_μB": 0, "highest_filled_orbital": {"eV": 0.07, "percent_on_the_guest": 0}, "lowest_empty_orbital": {"eV": 2.89, "percent_on_the_guest": 0}}, "+1": {"is_settled": false, "nearest_atoms_Å": {"O": [1.96, 1.97, 1.99, 2.12, 2.68, 2.79]}, "guest_off_its_site_Å": 0.66, "largest_move_of_a_host_atom_Å": 1.5, "the_cell's_moment_μB": 1, "moment_on_the_guest_μB": 0.0, "highest_filled_orbital": {"eV": 0.1, "percent_on_the_guest": 0}, "lowest_empty_orbital": {"eV": 0.86, "percent_on_the_guest": 0}}, "-1": {"is_settled": false, "nearest_atoms_Å": {"O": [2.06, 2.13, 2.17, 2.64, 2.73, 2.82]}, "guest_off_its_site_Å": 0.45, "largest_move_of_a_host_atom_Å": 0.2, "percent_of_the_trapped_carrier_on_the_guest": 0}, "-2": {"is_settled": false, "no_atom_moved_in_this_functional": true, "nearest_atoms_Å": {"O": [2.14, 2.17, 2.25, 2.63, 2.7, 2.74]}, "guest_off_its_site_Å": 0.33, "largest_move_of_a_host_atom_Å": 0.2, "the_cell's_moment_μB": 0, "highest_filled_orbital": {"percent_on_the_guest": 0}, "lowest_empty_orbital": {"eV": 5.11, "percent_on_the_guest": 0}}}}, "HSE06": {"moments_and_shares": "Hirshfeld's and Voronoi's, in our DFT code", "nearest_atoms_of_the_replaced_atom_Å": {"O": [2.28, 2.28, 2.28, 2.28, 2.28, 2.28]}, "by_charge": {"+3": {"is_settled": false, "nearest_atoms_Å": {"O": [1.93, 1.94, 2.01, 2.11, 2.52, 2.79]}, "guest_off_its_site_Å": 0.82, "largest_move_of_a_host_atom_Å": 2.01, "the_cell's_moment_μB": 1, "moment_on_the_guest_μB": 0.01, "highest_filled_orbital": {"eV": -0.09, "percent_on_the_guest": 0}, "lowest_empty_orbital": {"eV": 1.68, "percent_on_the_guest": 2}}, "+2": {"is_settled": false, "nearest_atoms_Å": {"O": [1.98, 1.98, 1.99, 1.99, 2.63, 2.74]}, "guest_off_its_site_Å": 0.78, "largest_move_of_a_host_atom_Å": 2.02, "the_cell's_moment_μB": 0, "highest_filled_orbital": {"eV": 0.06, "percent_on_the_guest": 1}, "lowest_empty_orbital": {"eV": 4.84, "percent_on_the_guest": 1}}, "+1": {"is_settled": false, "nearest_atoms_Å": {"O": [1.95, 1.98, 1.98, 2.14, 2.71, 2.92]}, "guest_off_its_site_Å": 0.7, "largest_move_of_a_host_atom_Å": 1.56, "the_cell's_moment_μB": 1, "moment_on_the_guest_μB": 0.0, "highest_filled_orbital": {"eV": 0.1, "percent_on_the_guest": 0}, "lowest_empty_orbital": {"eV": 2.39, "percent_on_the_guest": 1}}, "0": {"is_settled": false, "nearest_atoms_Å": {"O": [2.02, 2.09, 2.11, 2.23, 2.46, 2.62]}, "guest_off_its_site_Å": 0.38, "largest_move_of_a_host_atom_Å": 0.89, "the_cell's_moment_μB": 0, "highest_filled_orbital": {"eV": 0.27, "percent_on_the_guest": 0}, "lowest_empty_orbital": {"eV": 5.22, "percent_on_the_guest": 0}}, "-2": {"is_settled": false, "no_atom_moved_in_this_functional": true, "nearest_atoms_Å": {"O": [2.14, 2.17, 2.25, 2.63, 2.7, 2.74]}, "guest_off_its_site_Å": 0.33, "largest_move_of_a_host_atom_Å": 0.2, "the_cell's_moment_μB": 0, "highest_filled_orbital": {"eV": 0.24, "percent_on_the_guest": 1}, "lowest_empty_orbital": {"eV": 6.12, "percent_on_the_guest": 1}}}}, "DD-RSH-CAM": {"moments_and_shares": "Hirshfeld's and Voronoi's, in our DFT code", "nearest_atoms_of_the_replaced_atom_Å": {"O": [2.28, 2.28, 2.28, 2.28, 2.28, 2.28]}, "by_charge": {"+3": {"is_settled": false, "nearest_atoms_Å": {"O": [1.94, 1.94, 2.01, 2.15, 2.53, 2.8]}, "guest_off_its_site_Å": 0.84, "largest_move_of_a_host_atom_Å": 2.04, "the_cell's_moment_μB": 1, "moment_on_the_guest_μB": 0.01, "highest_filled_orbital": {"eV": -0.09, "percent_on_the_guest": 0}, "lowest_empty_orbital": {"eV": 4.27, "percent_on_the_guest": 2}}, "+2": {"is_settled": false, "nearest_atoms_Å": {"O": [1.98, 1.99, 2.0, 2.01, 2.65, 2.74]}, "guest_off_its_site_Å": 0.78, "largest_move_of_a_host_atom_Å": 2.05, "the_cell's_moment_μB": 0, "highest_filled_orbital": {"eV": 0.06, "percent_on_the_guest": 1}, "lowest_empty_orbital": {"eV": 6.5, "percent_on_the_guest": 1}}, "+1": {"is_settled": false, "nearest_atoms_Å": {"O": [1.93, 1.99, 2.0, 2.15, 2.75], "Y": [2.92]}, "guest_off_its_site_Å": 0.72, "largest_move_of_a_host_atom_Å": 1.62, "the_cell's_moment_μB": 1, "moment_on_the_guest_μB": 0.0, "highest_filled_orbital": {"eV": 0.11, "percent_on_the_guest": 0}, "lowest_empty_orbital": {"eV": 4.75, "percent_on_the_guest": 1}}, "-1": {"is_settled": false, "nearest_atoms_Å": {"O": [2.05, 2.08, 2.14, 2.81, 2.88, 2.89]}, "guest_off_its_site_Å": 0.53, "largest_move_of_a_host_atom_Å": 0.24, "the_cell's_moment_μB": 1, "moment_on_the_guest_μB": 0.01, "highest_filled_orbital": {"eV": 0.2, "percent_on_the_guest": 0}, "lowest_empty_orbital": {"eV": 4.29, "percent_on_the_guest": 2}}, "-2": {"is_settled": false, "nearest_atoms_Å": {"O": [2.15, 2.17, 2.25, 2.65, 2.73, 2.77]}, "guest_off_its_site_Å": 0.35, "largest_move_of_a_host_atom_Å": 0.22, "the_cell's_moment_μB": 0, "highest_filled_orbital": {"eV": 0.18, "percent_on_the_guest": 1}, "lowest_empty_orbital": {"eV": 7.57, "percent_on_the_guest": 1}}}}}, "structure": {"host": {"relaxed_in": "r²SCAN", "relaxed_by": "our DFT code", "cell": {"a": 10.609}, "sites": [["Y", "8a", 0, 0, 0], ["Y", "24d", 0.2826, 0, 0.25], ["O", "48e", 0.0983, 0.1408, 0.6299]], "starting_structure": "a measured one from the Crystallography Open Database"}, "defect_in_r²SCAN": {"supercell_vectors_Å": [[0.0, 0.0, -10.609], [0.0, 10.609, 0.0], [10.609, 0.0, 0.0]], "the_16_nearest_atoms_from_the_guest_by_charge_Å": {"+2, not settled": [["O", -0.96, 1.59, 0.67], ["O", -1.42, -1.32, 0.37], ["O", 1.56, -1.04, 0.66], ["O", 0.26, 0.35, -1.94], ["O", 1.39, 1.34, -1.86], ["O", -0.96, 1.06, -2.36], ["Y", -2.18, 0.08, 1.88], ["Y", 0.12, -2.55, 1.5], ["Y", 0.13, 2.71, 2.21], ["Y", -2.46, 2.4, -0.7], ["O", 1.52, 1.1, 3.04], ["O", -0.88, -1.41, 3.19], ["Y", 3.1, 0.08, 1.86], ["Y", 2.93, -2.27, -0.6], ["Y", -2.51, -2.87, -0.74], ["O", -3.82, 1.12, 0.71]], "+1, not settled": [["O", 0.95, -1.7, 0.25], ["O", -1.23, 0.52, -1.44], ["O", -0.91, 0.93, 1.51], ["O", 1.7, 0.81, -0.97], ["O", 1.18, -2.17, -1.05], ["O", -1.35, -2.08, 1.27], ["Y", -2.45, 1.67, 0.11], ["Y", 0.18, 2.03, -2.18], ["Y", -2.09, -0.59, 2.75], ["Y", 2.51, -0.53, -2.5], ["Y", 2.81, 2.37, 0.12], ["Y", 0.17, 2.02, 3.08], ["O", -1.31, 3.35, -0.9], ["O", 1.23, 3.23, 1.51], ["Y", -2.78, -0.61, -2.5], ["O", -3.77, 0.39, 1.61]], "-1, not settled": [["O", -1.4, 1.03, -1.1], ["O", 1.08, -1.56, -0.96], ["O", 1.55, 1.36, -0.67], ["O", -1.5, -1.5, 1.58], ["O", -1.15, 1.57, 1.92], ["O", 1.47, -1.21, 2.08], ["Y", 0.02, 2.56, -1.83], ["Y", 2.3, -0.05, -2.18], ["Y", -2.6, 2.22, 0.44], ["Y", 2.62, -2.37, 0.36], ["Y", -2.97, -0.05, -2.18], ["Y", 0.01, -2.69, -2.53], ["Y", -2.25, -0.04, 3.05], ["O", -1.37, -1.1, -3.36], ["Y", -0.08, -2.76, 2.76], ["O", 1.05, 1.45, -3.5]], "-2, not settled": [["O", 0.81, -1.44, -1.37], ["O", 1.12, -0.98, 1.58], ["O", 1.26, 1.53, -1.06], ["O", -1.91, -1.35, 1.2], ["O", -1.78, 1.28, -1.58], ["O", -1.47, 1.74, 1.52], ["Y", 2.31, -2.17, 0.05], ["Y", 1.98, 0.11, -2.56], ["Y", -0.32, -2.48, 2.32], ["Y", -0.3, 2.72, -2.23], ["Y", -2.58, 0.13, 2.65], ["Y", -2.91, 2.39, 0.03], ["Y", 2.67, 0.1, 2.68], ["Y", -0.29, -2.51, -2.92], ["Y", 2.33, 3.09, 0.04], ["O", 3.51, 1.49, 1.1]]}}}, "notes": {"on all the methods": ["Charges from +4 to −2 were calculated, in a supercell of 80 atoms whose images lie 10.6 Å apart. There, at one mean-value k-point, away from Γ, VASP relaxed 152 defect structures with PBEsol, and then, with r²SCAN, the best at each charge that the defect held. A relaxation stops, often at its first step in the second functional, once it is predicted to gain under 4 meV more in the first or 8 meV in the second (16 after its first step), and that gain is counted. One that runs out of steps may have up to 50 meV left. The size correction (after Kumagai and Oba) uses a static permittivity of 12.8. Of the structures in PBEsol, 56 began from random distortions on the reported site, at charges of +3, +2, +1, 0, −1 and −2, and 23 of these came to no usable end. Where PBEsol left other forms near the best there, the lowest few were relaxed in r²SCAN too. Last, seven in PBEsol began from the best structure of a nearby charge. That stage found no clearly lower state that is counted. Since the first supercell's size can decide between close structures, two more of them, at charges of +1 and −2, were relaxed in r²SCAN in a larger one too. No clearly lower state came of that. Each of two sites of Y had its own search through the charges. The numbers here are for the site Y1, on which the defect costs least in PBEsol at a charge of −2.", "The levels on the other site are only for information, and are from r²SCAN's energies in the first supercell, counted from HSE06's valence-band top. On Y2 it costs 0.02 eV less in mid-gap, and has (+2/+1) at 0.53 eV; (+1/−1) unsettled at 1.17 eV; (−1/−2) at 1.68 eV.", "Only the nearest neighbours are listed, so longer bonds may be left out.", "An element's sites are numbered in the order in which the structure lists them.", "Every value leaves out spin–orbit coupling, which in r²SCAN hardly changes the host's gap.", "The host was relaxed with its symmetry kept. On a coarser k-mesh that both codes took, VASP's gap with the supercell's PAW files differs from our DFT code's in HSE06 by −0.007 eV (−0.1%), and in DD-RSH-CAM by −0.018 eV (−0.3%).", "DD-RSH-CAM's share of exact exchange comes from the electronic permittivity in r²SCAN, and wasn't made self-consistent. Fitted to the screening in the random-phase approximation on r²SCAN's bands, its inverse range is 1.37 Å⁻¹.", "The search can still miss a lower structure. In 91 settled defects of a random sample, twelve further random starting structures at each charge that they held lowered the least energy at some Fermi level by over 0.1 eV in 11, in r²SCAN's first supercell. The median of those falls was 0.4 eV (17% of the gap), and the largest 1.9 eV. Counting unstable charges too, 27 of 424 states fell by over 0.1 eV. This record's values include no such further random structures.", "To scale any error here, 0.1 eV is 1.8% of this crystal's gap in HSE06. The tests and other runs of ours that the methods' notes cite mostly used earlier builds of the programs."], "on r²SCAN": ["Aligned by the mean electrostatic potential, HSE06's valence-band top lies 0.74 eV below r²SCAN's, and its conduction-band bottom 0.24 eV above r²SCAN's, whose gap is 4.67 eV with the supercell's settings. Unless it is said below, a deep level stays put while those edges move, so its depth changes by that edge's shift.", "With r²SCAN, VASP also relaxed the states that are stable or nearly so in a larger supercell, of 160 atoms whose images lie 15.0 Å apart, and corrected them likewise. That changed their energies by +0.08 eV at +2, +0.08 eV at +1, +0.02 eV at 0, −0.01 eV at −1 with the hole trapped and +0.01 eV at −2. The results include those changes, while the structures and the relaxation that follows a capture are the first cell's. Any other charge takes the change of the nearest one that was repeated without a trapped carrier. Counting from the valence-band top, the first cell alone gave (+2/+1) at 0.92 eV; (+1/−1) unsettled at 1.04 eV; (−1/−2) at 1.60 eV.", "The charges' crossing (+1/−2) lies 1.20 eV above the valence-band top. At the level (−1/−2) the hole is localised on a single O (one with 1 Li and 3 Y neighbours). Its energy is taken from the orbital that it empties, in the distorted cell with that orbital filled, since r²SCAN would spread it out, and moves with the valence-band top from r²SCAN to HSE06.", "At a charge of −2, it has 3 O at 2.14 to 2.25 Å, where Y had 6 O at 2.28 Å (of which 3 O are now 2.63 to 2.74 Å away), and lies 0.3 Å off the site. At a charge of +1, with one unpaired electron and 87% of the atoms' spin on three O, it has 4 O at 1.96 to 2.12 Å, where Y had 6 O at 2.28 Å (of which 2 O are now 2.68 to 2.79 Å away), and lies 0.7 Å off the site, and one O atom has moved 1.5 Å towards the defect's site, and two O have formed a bond of 1.41 Å. At a charge of +2, it has 4 O at 1.98 Å, where Y had 6 O at 2.28 Å (of which 2 O are now 2.68 to 2.77 Å away), and lies 0.8 Å off the site, and one O atom has moved 2.0 Å off its site, and two O have formed a bond of 1.48 Å. At a charge of −1 the defect has the localised hole. 71% of its orbital is on one O, with 7% on another O nearby. The first O's bond to Li, of 2.17 Å, lengthens by 0.65 Å, and its 3 bonds to Y, of 2.19 to 2.27 Å, lengthen by 0.09 Å. The O moves 0.24 Å relative to those neighbours.", "At a charge of 0 it or the atoms near it can rearrange, but the best such structure that was found misses being stable by 0.21 eV where it comes nearest: it has 5 O at 2.02 to 2.47 Å, where Y had 6 O at 2.28 Å (of which 1 O is now 2.58 Å away), and lies 0.4 Å off the site, and one O atom has moved 0.8 Å towards the defect's site, and two O have formed a bond of 1.55 Å.", "At a charge of −1 the defect can capture an electron from the conduction-band bottom, which frees 4.03 eV. The atoms then move, by 2.4 amu^½ Å in mass-weighted distance, and give 1.19 eV to phonons, so the emission peaks at 2.84 eV. Of that relaxation, 0.35 eV is the correction for the cell's size, mostly for the ions' polarisation beyond it. The motion and its forces are only those within the cell. By the forces that set off that motion, the phonons' mean energy is 50 meV, and so the Huang–Rhys factor is 24. That makes the band 0.57 eV wide at half its height in the cold, and 0.66 eV at 300 K. The two states' parabolas cross 1.7 eV up, which is the classical barrier to capture without light. Any error in HSE06's gap passes into these energies. Stiff modes rule the phonons' mean energy, so the Huang–Rhys factor is a lower bound. The electron is taken from its band's edge, though by this method it first traps itself in this crystal, by perhaps 0.41 eV, which would lower the zero-phonon line by as much. In our tests of an earlier version of this method in GaN, emission peaks were 0.15 to 0.9 eV too low, or 4 to 26% of its gap.", "The closed shell at a charge of 0 came out unstable beside a stable open one, from whose structure it may not have been started. So a lower form or spin of it may have been missed, and its energy and levels aren't settled. By this method a hole also traps itself in the perfect crystal, by 0.51 eV, so no more than the rest of its depth binds it to the defect.", "These numbers aren't settled, and are only for information. The charges that came out stable are +2, +1, −1 and −2. With the Fermi level at the valence-band top, the formation energy came out at 4.20 eV at a charge of 0. Counted from the valence-band top, the runs put the level (+1/−1) at 0.99 eV.", "O₂ is taken as no richer than at 1000 K and 1 bar, and all else is at 0 K. With the Fermi level less than 2.35 eV below the conduction-band bottom its energy is below zero, so it would form until it had pushed the Fermi level back.", "HSE06 often makes so wide a gap too narrow, by a few tenths of an eV or, in the widest, by over 2 eV, so levels may lie further from one edge or both than is given, and one just inside the true gap may be missed. The edges' error also passes into the formation energies of charged states, and of those with a shallow or localised carrier.", "At a charge of +2, some of the holes are in a bond between the host's own O atoms. In r²SCAN the lowest such bond that we found in the perfect crystal, calculated likewise, has its own level (+2/0) 0.32 eV above the valence-band top. The perfect crystal wasn't tried with several such bonds, which may attract each other, so a level at which a second one forms may still be the host's.", "The chemical potentials rest on energies at 0 K in r²SCAN, by our DFT code, of the elements, the host and any competing phases, each relaxed within its symmetry and searched for lower magnetic states in small cells. Those phases were picked from lists of known and predicted crystals by earlier calculations and learned potentials' estimates, so one may have been missed. Unmeasured cells that seem to be only the host with a little of the guest weren't counted.", "Between the charges +2 and +1 this Li's Bader charge changes by only 0.01 e, so the carriers that make that difference probably lie mostly on the host's atoms.", "Between the charges +1 and −2 this Li's Bader charge changes by only 0.02 e, so the carriers that make that difference probably lie mostly on the host's atoms.", "This Li has no valence electron left to give once the defect's charge is −2, so at +2 the further holes are on the host's atoms."], "on HSE06": ["Our DFT code then relaxed the perfect cell and eight of the defect's structures in HSE06, on the same lattice. The perfect cell's atoms hardly moved. The valence-band top and the gap of 5.65 eV are HSE06's by our DFT code for the crystal's own cell, whose atoms were relaxed likewise, but on a k-mesh and with its symmetry kept. That hardly changed the gap.", "The study in r²SCAN has these doubts. The closed shell at a charge of 0 came out unstable beside a stable open one, from whose structure it may not have been started. So a lower form or spin of it may have been missed, and its energy and levels aren't settled. By this method a hole also traps itself in the perfect crystal, by 0.51 eV, so no more than the rest of its depth binds it to the defect. The hybrid started only from its structures and what those became in the other hybrid, so a level beside a charge of 0 isn't settled here either.", "At each structure's end our DFT code searched for a lower electronic state, with the net spin free. The atoms were held in that search, so it can miss a state that is lower only once they have moved. For the states that count it found none more than 0.03 eV lower.", "At a charge of −1 the defect was also relaxed from the structure and spin that it has in DD-RSH-CAM, which gave no clearly lower state that it holds tightly.", "With r²SCAN, VASP also relaxed the states that are stable or nearly so in a larger supercell, of 160 atoms whose images lie 15.0 Å apart, and corrected them likewise. That changed their energies by +0.08 eV at +2, +0.08 eV at +1, +0.02 eV at 0, −0.01 eV at −1 and +0.01 eV at −2. HSE06 wasn't run in that cell, and its energies at those charges are given the same changes. Any other charge takes the change of the nearest one that was repeated without a trapped carrier. Where its own hole is spread and not trapped, that state takes the change of the one without it.", "As the Fermi level rises through the gap, the defect's charge seems to go from +3 to +2, then +1, then 0, then −2. (+3/+2) lies 0.18 eV above the valence-band top and 5.48 eV below the conduction-band bottom. (+2/+1) lies 1.14 eV above the valence-band top and 4.52 eV below the conduction-band bottom. (+1/0) isn't settled, and came out 1.28 eV above the valence-band top and 4.38 eV below the conduction-band bottom. (0/−2) isn't settled, and came out 1.32 eV above the valence-band top and 4.33 eV below the conduction-band bottom. It takes more than one electron at once, but there the charge −1 lies 0.04 eV higher, so near that a negative U isn't shown.", "Counting from the valence-band top, the study from r²SCAN's energies, in the same gap, has (+2/+1) at 0.92 eV; (+1/−1) unsettled at 0.99 eV; (−1/−2) at 1.62 eV. That study's energy at a charge of −1 isn't plain r²SCAN's, whose self-interaction tends to spread a carrier. The trapped hole's energy is taken from its orbital, as calculated in the same structure without that carrier. Not all of that study's levels are settled.", "At a charge of −2, it has 3 O at 2.14 to 2.25 Å, where Y had 6 O at 2.28 Å (of which 3 O are now 2.63 to 2.74 Å away), and lies 0.3 Å off the site. At a charge of 0, it has 5 O at 2.02 to 2.46 Å, where Y had 6 O at 2.28 Å (of which 1 O is now 2.62 Å away), and lies 0.4 Å off the site, and one O atom has moved 0.9 Å towards the defect's site, and two O have formed a bond of 1.51 Å. At a charge of +1, with one unpaired electron and 88% of the atoms' spin on two O, it has 4 O at 1.95 to 2.14 Å, where Y had 6 O at 2.28 Å (of which 2 O are now 2.71 to 2.92 Å away), and lies 0.7 Å off the site, and one O atom has moved 1.6 Å towards the defect's site, and two O have formed a bond of 1.31 Å. At a charge of +2, it has 4 O at 1.98 Å, where Y had 6 O at 2.28 Å (of which 2 O are now 2.63 to 2.74 Å away), and lies 0.8 Å off the site, and one O atom has moved 2.0 Å off its site, and two O have formed a bond of 1.43 Å. At a charge of +3, with one unpaired electron and 78% of the atoms' spin on one O, it has 4 O at 1.93 to 2.11 Å, where Y had 6 O at 2.28 Å (of which 2 O are now 2.52 to 2.79 Å away), and lies 0.8 Å off the site, and one O atom has moved 2.0 Å off its site, and two O have formed a bond of 1.43 Å.", "The defect's own relaxation in HSE06 gained 0.21 eV at +3, 0.10 eV at +2, 0.19 eV at +1, 0.05 eV at 0, 0.38 eV at −1 and 0.00 eV at −2. With self-interaction taken out, the study in r²SCAN traps a hole 1.62 eV from the valence-band top, at a charge of −1. Methods can differ by half an eV or more on such a carrier, even on one structure.", "The following capture's numbers are only for information, and aren't settled, since one of its two states isn't counted as stable. At a charge of 0 the defect can capture an electron from the conduction-band bottom, which frees 4.29 eV. Of that relaxation, 0.30 eV is the correction for the cell's size, mostly for the ions' polarisation beyond it. The motion and its forces are only those within the cell. By the forces that set off that motion, the phonons' mean energy is 34 meV, and so the Huang–Rhys factor is 119. That makes the band 0.88 eV wide at half its height in the cold, and 1.16 eV at 300 K. The two states' parabolas cross 0.00 eV up, which is the classical barrier to capture without light. Any error in HSE06's gap passes into these energies. This capture is at the level (0/−1), 1.36 eV above the valence-band top and 4.29 eV below the conduction-band bottom. That isn't among the levels above, since the state at a charge of −1 misses being stable by 0.04 eV where it comes nearest. In that state, with one unpaired electron and 80% of the atoms' spin on one O, it has 3 O at 2.00 to 2.09 Å, where Y had 6 O at 2.28 Å (of which 3 O are now 2.80 to 2.94 Å away), and lies 0.5 Å off the site.", "That near the valence-band top, and at so high a charge, (+3/+2) may not lie in the gap at all, given the error of the correction for the cell's size.", "HSE06 often makes so wide a gap too narrow, by a few tenths of an eV or, in the widest, by over 2 eV, so levels may lie further from one edge or both than is given, and one just inside the true gap may be missed.", "The search can miss holes that are trapped on separate anions, and the hybrid was given a further start for them only where its notes say so, on one choice of atoms. So a state with several holes may lie lower than any here, by some tenths of an eV or more, which would move or add levels on the valence band's side.", "At a charge of +3 or +2, some of the holes are in a bond between the host's own O atoms. In HSE06 the lowest such bond that we found in the perfect crystal, calculated likewise, has its own level (+2/0) 0.46 eV above the valence-band top. To move two of the defect's holes into one far away would cost 0.33 eV at +3 (by that bond's energy in the first supercell). The perfect crystal wasn't tried with several such bonds, which may attract each other, so a level at which a second one forms may still be the host's.", "This Li has no valence electron left to give once the defect's charge is −2, so at 0 and +2 the further holes are on the host's atoms."], "on DD-RSH-CAM": ["Our DFT code then relaxed the perfect cell and eight of the defect's structures in DD-RSH-CAM, on the same lattice. The perfect cell's atoms moved by up to 0.01 Å, which gained 0.03 eV, and the defect's structures were given the same moves beforehand. The valence-band top and the gap of 7.08 eV are DD-RSH-CAM's by our DFT code for the crystal's own cell, whose atoms were relaxed likewise, but on a k-mesh and with its symmetry kept. That hardly changed the gap. DD-RSH-CAM's share of exact exchange falls from 100% at short range to 27% at long range, which is the inverse of the crystal's electronic permittivity, and is half way between at 0.3 Å.", "The study in r²SCAN has these doubts. The closed shell at a charge of 0 came out unstable beside a stable open one, from whose structure it may not have been started. So a lower form or spin of it may have been missed, and its energy and levels aren't settled. By this method a hole also traps itself in the perfect crystal, by 0.51 eV, so no more than the rest of its depth binds it to the defect. The hybrid started only from its structures and what those became in the other hybrid, so a level beside a charge of 0 isn't settled here either.", "At each structure's end our DFT code searched for a lower electronic state, with the net spin free. The atoms were held in that search, so it can miss a state that is lower only once they have moved. For the states that count it found none more than 0.03 eV lower.", "At a charge of −1 the defect was also relaxed from the structure and spin that it has in HSE06, which gave no clearly lower state that it holds tightly.", "With r²SCAN, VASP also relaxed the states that are stable or nearly so in a larger supercell, of 160 atoms whose images lie 15.0 Å apart, and corrected them likewise. That changed their energies by +0.08 eV at +2, +0.08 eV at +1, +0.02 eV at 0, −0.01 eV at −1 and +0.01 eV at −2. DD-RSH-CAM wasn't run in that cell, and its energies at those charges are given the same changes. Any other charge takes the change of the nearest one that was repeated without a trapped carrier. Where its own hole is spread and not trapped, that state takes the change of the one without it.", "As the Fermi level rises through the gap, the defect's charge seems to go from +3 to +2, then +1, then −1, then −2. (+3/+2) lies 1.47 eV above the valence-band top and 5.61 eV below the conduction-band bottom. (+2/+1) lies 2.11 eV above the valence-band top and 4.97 eV below the conduction-band bottom. (+1/−1) isn't settled, and came out 2.35 eV above the valence-band top and 4.74 eV below the conduction-band bottom. It takes more than one electron at once (negative U), and there the charge 0 lies 0.19 eV higher. (−1/−2) lies 2.60 eV above the valence-band top and 4.48 eV below the conduction-band bottom.", "Counting from the valence-band top, the study from r²SCAN's energies, in HSE06's gap of 5.7 eV, has (+2/+1) at 0.92 eV; (+1/−1) unsettled at 0.99 eV; (−1/−2) at 1.62 eV. That puts (+2/+1) 4.73 eV and (−1/−2) 4.03 eV below HSE06's conduction-band bottom. That study's energy at a charge of −1 isn't plain r²SCAN's, whose self-interaction tends to spread a carrier. The trapped hole's energy is taken from its orbital, as calculated in the same structure without that carrier. Not all of that study's levels are settled.", "At a charge of −2, it has 3 O at 2.15 to 2.25 Å, where Y had 6 O at 2.28 Å (of which 3 O are now 2.65 to 2.77 Å away), and lies 0.3 Å off the site. At a charge of −1, with one unpaired electron and 88% of the atoms' spin on one O, it has 3 O at 2.05 to 2.14 Å, where Y had 6 O at 2.28 Å (of which 3 O are now 2.81 to 2.89 Å away), and lies 0.5 Å off the site. At a charge of +1, with one unpaired electron and 94% of the atoms' spin on two O, it has 4 O at 1.93 to 2.15 Å, where Y had 6 O at 2.28 Å (of which 2 O are now 2.75 to 3.00 Å away), and lies 0.7 Å off the site, and one O atom has moved 1.6 Å off its site, and two O have formed a bond of 1.29 Å. At a charge of +2, it has 4 O at 1.98 to 2.01 Å, where Y had 6 O at 2.28 Å (of which 2 O are now 2.65 to 2.74 Å away), and lies 0.8 Å off the site, and one O atom has moved 2.1 Å off its site, and two O have formed a bond of 1.40 Å. At a charge of +3, with one unpaired electron and 87% of the atoms' spin on one O, it has 4 O at 1.94 to 2.15 Å, where Y had 6 O at 2.28 Å (of which 2 O are now 2.53 to 2.80 Å away), and lies 0.8 Å off the site, and one O atom has moved 2.0 Å off its site, and two O have formed a bond of 1.40 Å.", "At a charge of 0 it can rearrange, but the best such structure that was found misses being stable by 0.19 eV where it comes nearest: it has 5 O at 2.01 to 2.48 Å, where Y had 6 O at 2.28 Å (of which 1 O is now 2.67 Å away), and lies 0.4 Å off the site, and one O atom has moved 0.9 Å towards the defect's site, and two O have formed a bond of 1.47 Å.", "The defect's own relaxation in DD-RSH-CAM gained 0.45 eV at +3, 0.22 eV at +2, 0.43 eV at +1, 0.11 eV at 0, 0.66 eV at −1 and 0.02 eV at −2. With self-interaction taken out, the study in r²SCAN traps a hole 1.62 eV from the valence-band top, at a charge of −1. Methods can differ by half an eV or more on such a carrier, even on one structure.", "At a charge of −1 the defect can capture an electron from the conduction-band bottom, which frees 4.48 eV. The atoms then move, by 2.8 amu^½ Å in mass-weighted distance, and give 1.41 eV to phonons, so the emission peaks at 3.07 eV. Of that relaxation, 0.38 eV is the correction for the cell's size, mostly for the ions' polarisation beyond it. The motion and its forces are only those within the cell. By the forces that set off that motion, the phonons' mean energy is 50 meV, and so the Huang–Rhys factor is 28. That makes the band 0.63 eV wide at half its height in the cold, and 0.72 eV at 300 K. The two states' parabolas cross 1.7 eV up, which is the classical barrier to capture without light. Any error in DD-RSH-CAM's gap passes into these energies. Stiff modes rule the phonons' mean energy, so the Huang–Rhys factor is a lower bound. This hybrid's light, as it's calculated here, wasn't checked against measurement.", "In our tests on oxides of Zn, Cd or main-group metals, DD-RSH-CAM's gap was usually wider than the measured one, in nine of them by 0.7 eV on average. So this gap may be too wide, and levels may lie nearer one edge or both than is given.", "The search can miss holes that are trapped on separate anions, and the hybrid was given a further start for them only where its notes say so, on one choice of atoms. So a state with several holes may lie lower than any here, by some tenths of an eV or more, which would move or add levels on the valence band's side.", "At a charge of +3 or +2, some of the holes are in a bond between the host's own O atoms. In DD-RSH-CAM the lowest such bond that we found in the perfect crystal, calculated likewise, has its own level (+2/0) 1.54 eV above the valence-band top. To move two of the defect's holes into one far away would cost 0.43 eV at +3 (by that bond's energy in the first supercell). The perfect crystal wasn't tried with several such bonds, which may attract each other, so a level at which a second one forms may still be the host's.", "This Li has no valence electron left to give once the defect's charge is −2, so at +2 the further holes are on the host's atoms."]}, "run_times": ["HSE06 single point, with a search for lower states, in our DFT code, 2 runs (80 atoms): 388 to 1,232 s each on 8 vCPUs (AMD EPYC, Intel Xeon).", "HSE06 relaxation, with a search for lower states, in our DFT code, 10 runs (80 atoms): 232 to 5,070 s each on 8 vCPUs (AMD EPYC, Intel Xeon).", "HSE06 band edges of the host in our DFT code (40 atoms): 54 s on 16 vCPUs (AMD EPYC).", "HSE06 relaxation of the host's own cell in our DFT code (40 atoms): 318 s on 8 vCPUs (Intel Xeon).", "HSE06 band edges of the host in our DFT code (40 atoms): 151 s on 8 vCPUs (Intel Xeon).", "DD-RSH-CAM single point, with a search for lower states, in our DFT code, 2 runs (80 atoms): 411 to 528 s each on 8 vCPUs (AMD EPYC, Intel Xeon).", "DD-RSH-CAM relaxation, with a search for lower states, in our DFT code, 9 runs (80 atoms): 414 to 11,263 s each on 8 vCPUs (AMD EPYC, Intel Xeon).", "DD-RSH-CAM band edges of the host in our DFT code (40 atoms): 93 s on 16 vCPUs (AMD EPYC).", "DD-RSH-CAM relaxation of the host's own cell in our DFT code (40 atoms): 278 s on 8 vCPUs (AMD EPYC).", "DD-RSH-CAM band edges of the host in our DFT code (40 atoms): 675 s on 8 vCPUs (Intel Xeon).", "HSE06 single point of a reference in our DFT code, 2 runs (1 to 2 atoms): 10 to 32 s each on 8 vCPUs (AMD EPYC).", "r²SCAN single point, with a search for lower states, in our DFT code, 5 runs (80 atoms): 51 to 204 s each on 8 vCPUs (AMD EPYC, Intel Xeon).", "r²SCAN single point of a reference in our DFT code, 2 runs (1 to 2 atoms): 3 to 11 s each on 8 vCPUs (AMD EPYC, Intel Xeon).", "G₀W₀ of the host in our DFT code (40 atoms): 73 s on 16 vCPUs (Intel Xeon).", "G₀W₀ of a doped supercell in our DFT code (80 atoms): 242 s on 16 vCPUs (Intel Xeon)."]}